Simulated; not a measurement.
{"formula": "Hf2TiNi2Pd2P4", "space_group": "Pm", "property": "electric field gradients and quadrupole couplings", "method": {"name": "r²SCAN", "program": "our DFT code", "known_error": "In our tests on 74 crystals, 83 quadrupole couplings of various elements lay typically 10% from the measured ones, and within 25% four times in five, though small ones can be far off."}, "notes": ["The gradients are for atoms at rest. Vzz is the tensor's principal value of largest size. A coupling is the size of eQVzz/h, for the isotope's tabulated quadrupole moment Q (Stone, IAEA, INDC(NDS)-0833, 2021). A site's number counts its element's sites in the structure's order.", "Spin–orbit coupling is left out, which can move the gradients at and beside Hf. In our tests it moved some heavy elements' by next to nothing, and Bi's in Bi₂Se₃ by over half."], "caution": "Some of these results are doubtful; see the notes after them.", "structure": {"cell": {"a": 6.269, "b": 3.703, "c": 7.135, "beta": 90.6}, "sites": [["Hf", "1a", 0, 0, 0], ["Hf", "1b", 0.0638, 0.5, 0.6202], ["Ti", "1a", 0.5027, 0, 0.1426], ["Ni", "1a", 0.8954, 0, 0.3671], ["Ni", "1b", 0.1572, 0.5, 0.2534], ["Pd", "1a", 0.3893, 0, 0.7334], ["Pd", "1b", 0.6813, 0.5, 0.8752], ["P", "1a", 0.2749, 0, 0.4115], ["P", "1a", 0.7793, 0, 0.6684], ["P", "1b", 0.2915, 0.5, 0.9559], ["P", "1b", 0.7809, 0.5, 0.2126]], "relaxed_in": "r²SCAN", "starting_structure": "a calculated one from the Open Quantum Materials Database"}, "values": {"sites": {"Hf1": {"Vzz_1e21_V_per_m2": -6.25, "asymmetry": 0.7, "isotope": "177Hf", "quadrupole_coupling_size_MHz": 509, "highest_NQR_line_MHz": 104}, "Hf2": {"Vzz_1e21_V_per_m2": 13.1, "asymmetry": 0.42, "isotope": "177Hf", "quadrupole_coupling_size_MHz": 1066, "highest_NQR_line_MHz": 224}, "Ti": {"Vzz_1e21_V_per_m2": -2.31, "asymmetry": 0.31, "Vzz_axis": "towards a neighbouring P", "isotope": "49Ti", "quadrupole_coupling_size_MHz": 13.8, "highest_NQR_line_MHz": 2.92}, "Ni1": {"Vzz_1e21_V_per_m2": -1.99, "asymmetry": 0.11, "isotope": "61Ni", "quadrupole_coupling_size_MHz": 7.81, "highest_NQR_line_MHz": 3.91}, "Ni2": {"Vzz_1e21_V_per_m2": 3.37, "asymmetry": 0.02, "isotope": "61Ni", "quadrupole_coupling_size_MHz": 13.2, "highest_NQR_line_MHz": 6.61}, "Pd1": {"Vzz_1e21_V_per_m2": null}, "Pd2": {"Vzz_1e21_V_per_m2": null}, "P1": {"Vzz_1e21_V_per_m2": 4.97, "asymmetry": 0.9}, "P2": {"Vzz_1e21_V_per_m2": -0.89, "asymmetry": 0.24}, "P3": {"Vzz_1e21_V_per_m2": 2.79, "asymmetry": 0.07}, "P4": {"Vzz_1e21_V_per_m2": 4.28, "asymmetry": 0.06}}}, "ground_state": {"method": "r²SCAN", "program": "our DFT code", "energy_above_hull_meV_per_atom": 37, "magnetic_order": "none"}, "notes_on_the_results": {"notes": ["In 10²¹ V/m², Vzz comes out as −4.68 (asymmetry 0.64) at Pd1 and +2.03 (asymmetry 0.04) at Pd2. That isn't given as a value, since it's what is left of large parts that cancel, on which our codes have disagreed.", "The gradient at Ni1 and Ni2 is less sure than the known error says. In our repeats of gradients over 0.3 × 10²¹ V/m² that passed our other checks, our DFT code's and VASP's sizes differed by over a quarter at 17 of 48 sites of Ni and 12 of 44 of Ir, against 4% of all others.", "At Hf1, Hf2, Ni1, Ni2, P1, P2, P3 and P4, a coarser mesh of k-points may change the gradient by up to a quarter, or by 0.04 × 10²¹ V/m² where it is small.", "Where the asymmetry is near 1, Vzz's sign and axis say little."]}, "run_times": {"this_property": ["Our DFT code, r²SCAN single point with electric field gradients, 2 runs (11 atoms): 23 s (512 k-points) and 39 s (1,080 k-points) on 16 vCPUs (AMD EPYC)."]}}